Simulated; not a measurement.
{"formula": "Zn2PN3", "space_group": "Cmc2_1", "property": "an insulator's band gap by Slater's half-occupation idea, a semilocal stand-in for GW", "method": {"name": "the DFT-1/2 method, starting from the crystal as relaxed in r²SCAN", "program": "VASP 6.6.1; Quantum ESPRESSO 7.5 for the free atoms' tabulated potentials", "run_in": "PBEsol-1/2", "in_general": "Ferreira, Marques and Teles's method (2008) adds to PBEsol the change in an atom's potential on losing half an electron, cut off to give the widest gap. It is self-consistent, without spin–orbit coupling. Against Tran and Blaha's measured gaps (2017), ours average 0.3 eV too wide for 32 semiconductors (at worst 1.0), and too narrow for five wide-gap oxides (0.5), seven wide-gap halides (1.0), and copper(I) oxide and halides (0.9). Quantum ESPRESSO's atomic code gives that change in the potential, and VASP the levels. Our own scripts trim the change, add it to the PAW data, choose the shells and radii, and find the band edges.", "caveats": ["Its base functional and its rule for d shells were kept here partly because the alternatives overshot measured gaps further, and this crystal may have been among those compared."]}, "structure": {"cell": {"a": 9.329, "b": 5.448, "c": 4.931}, "sites": [["Zn", "8b", 0.165, 0.1593, 0], ["P", "4a", 0, 0.3401, 0.4871], ["N", "4a", 0, 0.3811, 0.8335], ["N", "8b", 0.1445, 0.1958, 0.4043]], "relaxed_in": "r²SCAN", "starting_structure": "a calculated one from the Materials Project"}, "values": {"band_gap_in_PBEsol-1/2_in_eV": 4.51, "excess_of_the_least_direct_gap_over_the_band_gap_in_PBEsol-1/2_in_eV": 0.7}, "notes_on_the_results": {"notes": ["Band gap in PBEsol-1/2, by VASP, on the structure that r²SCAN gave: 4.51 eV, indirect, from a point near k = (1, 0.32, 0) to Γ. The least direct gap is 5.21 eV, at Γ. Here k is in the reciprocal axes of the conventional cell.", "In plain PBEsol, the valence top's projection on the atoms' orbitals is 72% N p and 18% Zn d. Zn 3d held at least a quarter of the top at a later stage, once another shell had been corrected. Half an electron was taken from each of N 2p and Zn 3d.", "The radii were scanned on a coarser k-mesh, where plain PBEsol gives a gap of 2.66 eV. Each shell was scanned with the other kept shells corrected. With N 2p's potential cut off at 1.31, 1.53 and 1.79 Å, the gap is 4.27, 4.51 and 4.26 eV, against 2.92 without it, so 1.52 Å was taken, at the peak of a curve through those. With Zn 3d's potential cut off at 0.69, 0.81 and 0.95 Å, the gap is 4.48, 4.51 and 4.48 eV, against 3.95 without it, so 0.81 Å was taken.", "With the correction, the projection is 75% N p and 17% Zn d at the valence top, and 54% N s and 34% Zn s at the conduction bottom.", "Band gap in r²SCAN itself, by our DFT code in the ground state: 3.12 eV, indirect, from a point near k = (1, 0.32, 0) to Γ."]}, "run_times": {"this_calculation": ["VASP, PBEsol-1/2 ground state and band-edge search, with the coarser runs that choose the correction (12 atoms, 72 k-points): 3.1 min on 16 vCPUs (Intel Xeon)."]}}